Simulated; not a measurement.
{"formula": "Ca3HfTa3N8", "space_group": "R-3m", "property": "orbital make-up of the electronic states", "method": {"name": "r²SCAN, with Löwdin's projections of the states", "program": "our DFT code", "known_error": "In our tests on 61 crystals, our DFT code and VASP agreed within 0.05 eV on a centre and 1 point on a share nine times in ten, but another choice of orbitals often changes a share by 10 to 60% of itself, and typically moves a centre by 0.1 eV, or by 0.3 for an early metal's d and 0.7 for a metal's p."}, "notes": ["Our DFT code projects the states on free atoms' orbitals, made orthogonal by Löwdin's method, and our own script averages over energy, so counts and shares are approximate.", "A shell's centre is the mean energy of the middle 80% of its filled states, over all its element's atoms, and its marks are the means around their 10% and 90% points. Its count includes its share of the bonds, so a formally empty shell has one too.", "What a shell has below the lowest energy that is counted, as in the 2s bands of N, O and F, is left out, so its count can be short.", "Energies are from the Fermi level, and states are counted down to −12 eV. A shell may have gaps between its marks, so its centre is a mean and needn't be a level. Weight in a distant band can pull a mark far out, and the centre too.", "Densities of states are of both spins, and are converged to about 5%, except beside narrow peaks and in dips. Those at the Fermi level are averaged over about 0.1 eV, so beside a steep edge they take in its tail.", "The rest of the states lies in shells that aren't named, such as most elements' outer s, or in no orbital, as between the atoms. Most metals' empty p shells aren't projected on, so their neighbours' counts and shares take in part of that weight.", "The empty d shell of Ca is projected on for the shares, and not for the counts.", "The d shell of Ca is wide enough to take in part of the neighbours' states, so its weight at the Fermi level can be too high.", "These states are calculated without spin–orbit coupling, which would split Hf 5d and Ta 5d."], "values": {"filled_shells": {"Hf 5d": {"electrons_per_atom": 2.1, "centre_eV": -4.63, "lower_mark_eV": -6.4, "upper_mark_eV": -2.8}, "Ta 5d": {"electrons_per_atom": 2.7, "centre_eV": -4.99, "lower_mark_eV": -6.5, "upper_mark_eV": -2.2}, "N 2p": {"electrons_per_atom": 4.3, "centre_eV": -4.14, "lower_mark_eV": -6.1, "upper_mark_eV": -2.2}}, "states_at_the_fermi_level_per_eV_per_atom": 0.15, "mean_states_per_eV_per_atom_in_ranges_from_the_fermi_level": {"−1.5 to 0 eV": 0.048, "−0.3 to 0 eV": 0.13, "0 to 0.3 eV": 0.17, "0 to 1.5 eV": 0.28}, "shares_at_the_fermi_level_percent": {"Ta 5d": 49, "Ca 3d": 22, "N 2p": 21, "Hf 5d": 3, "the rest": 5}, "states_at_the_fermi_level_per_eV_per_atom_of_its_element": {"Ca 3d": 0.16, "Hf 5d": 0.072, "Ta 5d": 0.36, "N 2p": 0.057}}, "structure": {"cell": {"a": 6.303, "c": 16.808}, "sites": [["Ca", "9d", 0.5, 0, 0.5], ["Hf", "3a", 0, 0, 0], ["Ta", "9e", 0.5, 0, 0], ["N", "6c", 0, 0, 0.2624], ["N", "18h", 0.1633, 0.8367, 0.6001]], "relaxed_in": "r²SCAN", "starting_structure": "a calculated one from the Alexandria database"}, "ground_state": {"method": "r²SCAN", "program": "our DFT code", "energy_above_hull_meV_per_atom": 58, "magnetic_order": "none"}, "notes_on_the_results": {"notes": ["Within 1.5 eV of the Fermi level the density of states, per eV and atom and averaged over about 0.1 eV, is highest (0.61) at +1.45 eV. Unaveraged, it is under 0.002, as in a gap or a very light band, from about −1.34 to −1.09 eV."]}, "run_times": {"this_property": ["Our DFT code, r²SCAN single point with density of states, 2 runs (15 atoms, 7×7×7 k-mesh, 13×13×13 k-mesh for the density of states): 23 to 30 s each on 16 vCPUs (AMD EPYC).", "Of these, the runs added for the analysis of the shells (methods run: r²SCAN) used 8.0 vCPU-minutes.", "Of these, the runs added for the analysis of the Fermi level (methods run: r²SCAN) used 6.1 vCPU-minutes.", "A calculation may also rest on runs that weren't added for it."]}}